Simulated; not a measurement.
{"formula": "Sn2Ge4Te7", "space_group": "R-3m", "property": "band gap", "method": {"name": "HSE06, without phonons or spin–orbit coupling, but for the values that name the coupling", "program": "dft", "known_error": "In our tests HSE06 closed several narrow gaps, of up to 0.3 eV, and an optical one of 0.75 eV. A zero can also be false where the real crystal has a lower symmetry."}, "notes": ["The calculation keeps the crystal's symmetry, so it could miss a gap that needs orbitals or charges to order, or atoms to pair."], "structure": {"cell": {"a": 4.166, "c": 74.665}, "sites": [["Sn", "6c", 0, 0, 0.3068], ["Ge", "6c", 0, 0, 0.0781], ["Ge", "6c", 0, 0, 0.4608], ["Te", "3a", 0, 0, 0], ["Te", "6c", 0, 0, 0.1466], ["Te", "6c", 0, 0, 0.2354], ["Te", "6c", 0, 0, 0.3836]], "relaxed_in": "r²SCAN+rVV10", "starting_structure": "a calculated one, made by putting other elements into a structure from the Materials Project or the Crystallography Open Database and relaxing it with the learned potential PET-OMat"}, "values": {"band_gap_eV": 0.0, "band_gap_with_spin_orbit_eV": 0.0}, "ground_state": {"method": "r²SCAN+rVV10", "program": "dft", "energy_above_hull_meV_per_atom": 27, "band_gap_eV": 0.0, "band_gap_with_spin_orbit_eV": 0.0, "magnetic_order": "none"}, "notes_on_the_results": {"notes": ["When HSE06 is made self-consistent with spin–orbit coupling, there is still no gap."]}, "run_times": {"this_property": ["HSE06 single point with band energies (13 atoms, 49 k-points, bands at 7 k-points): 52 s on 16 vCPUs (AMD EPYC).", "r²SCAN+SOC single point with band energies (13 atoms, 100 k-points, with a search for the band edges over many further k-points): 65 s on 16 vCPUs (Intel Xeon).", "HSE06+SOC single point with band energies (13 atoms, 49 k-points, bands at 5 k-points): 14 min on 16 vCPUs (Intel Xeon).", "r²SCAN single point (13 atoms, 49 k-points): 10 s on 4 vCPUs (Intel Xeon).", "r²SCAN single point (13 atoms, 361 k-points): 13 s on 16 vCPUs (Intel Xeon).", "r²SCAN single point with band energies (13 atoms, 169 k-points, bands at 83 k-points): 15 s on 16 vCPUs (Intel Xeon).", "Together these used 4.3 vCPU-hours."]}}